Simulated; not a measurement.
{"formula": "NiAgAs2", "space_group": "P-3m1", "property": "relaxed structure and formation energy", "method": {"name": "r²SCAN", "program": "dft", "known_error": "On compounds other than oxides and halides in our tests, it missed measured formation enthalpies by 0.06 eV per atom and volumes by 1.6% on average. Its competing phases and elements may have used any of our builds. Put on one zero, their energies agreed within 0.13 meV per atom in nine of ten, but about one magnetic run in fifty ended in another state."}, "notes": ["A learned potential took the relaxation's first steps, and DFT finished it. No distortion of lower symmetry was looked for, except any that an order of spins or orbitals brings, so the crystal may be unstable against one.", "The hull is built from a list of measured and predicted phases of these elements, in the same method. Most of those were relaxed by a learned potential and then loosely by DFT, which in a few left the potential's cell as it was.", "In our tests the cohesive energies of 22 transition metals missed by 0.4 eV per atom on average, and a compound carries its elements' errors in proportion.", "The states at the Fermi level are averaged over about 0.1 eV.", "The formation energy is relative to ferromagnetic fcc Ni, fcc Ag and black As (not its usual form).", "Our list of phases has no other structure of this formula, so none was compared."], "values": {"formation_energy_eV_per_atom": -0.097, "energy_above_hull_meV_per_atom": 112, "cohesive_energy_eV_per_atom": 3.41, "band_gap_eV": 0.0, "states_at_fermi_level_per_eV_per_atom": 0.33, "unenhanced_sommerfeld_coefficient_mJ_per_K2_per_mol_of_atoms": 0.77, "density_g_per_cm3": 7.67, "volume_Å3_per_atom": 17.13, "magnetic_order": "none", "dimensions_of_bonding": 3, "is_polar": false, "nearest_neighbours_Å": {"Ni–As": 2.41, "Ni–Ag": 2.74}, "neighbours": {"Ni": "6 As at 2.41 Å and 2 Ag at 2.74 Å", "Ag": "2 Ni at 2.74 Å and 6 As at 2.80 Å [AgAs₆ octahedron, angles 85 to 95°]", "As": "3 Ni at 2.41 Å and 3 Ag at 2.80 Å"}, "shortest_distances_of_other_pairs_Å": {"Ni–Ni": 3.8, "Ag–Ag": 3.8}, "lowest_mixture_of_other_formulas": [{"formula": "NiAs2", "space_group": "Pnnm", "share_of_atoms": 0.75, "formation_energy_eV_per_atom": -0.28, "structure_is_from": "the Materials Project"}, {"formula": "Ag", "share_of_atoms": 0.25}], "energy_above_that_mixture_meV_per_atom": 112}, "structure": {"cell": {"a": 3.798, "c": 5.485}, "sites": [["Ni", "1a", 0, 0, 0], ["Ag", "1b", 0, 0, 0.5], ["As", "2d", "1/3", "2/3", 0.1829]], "relaxed_in": "r²SCAN", "before_relaxation": {"source": "a guess, made by putting other elements into a structure that a learned potential had relaxed, and scaling its cell", "space_group": "P-3m1", "cell": {"a": 3.932, "c": 5.168}, "sites": [["Ni", "1a", 0, 0, 0], ["Ag", "1b", 0, 0, 0.5], ["As", "2d", "1/3", "2/3", 0.1992]]}}, "notes_on_the_results": {"notes": ["Through its 6 As, Ni shares faces with 2 Ag, edges with 6 Ni, and corners with 12 Ag. Through its 6 As, Ag shares faces with 2 Ni, edges with 6 Ag, and corners with 12 Ni.", "No lower state came from starting with parallel or opposed spins."]}, "run_times": {"relaxation_and_ground_state": ["The learned potential PET-OMat, first guess at the structure, which DFT may not use (4 atoms): 11 s on 4 vCPUs (AMD EPYC).", "r²SCAN single point, 7 runs: from 5 s (4 atoms, 486 k-points, light settings) to 10 s (8 atoms, 243 k-points, spin-polarised, light settings) on 4 vCPUs (AMD EPYC), summing to 51 s.", "r²SCAN single point, 2 runs (8 atoms, 288 k-points, spin-polarised, light settings): 5 to 8 s each on 16 vCPUs (AMD EPYC).", "r²SCAN relaxation (4 atoms, 700 k-points, 6 steps): 10 s on 4 vCPUs (AMD EPYC).", "r²SCAN relaxation (4 atoms, 3,600 k-points, 5 steps): 15 s on 16 vCPUs (AMD EPYC).", "r²SCAN single point with band energies (4 atoms, 756 k-points, bands at 377 k-points): 13 s on 4 vCPUs (AMD EPYC).", "Together these used 13 vCPU-minutes."]}}